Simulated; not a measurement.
{"formula": "Na5Nb2F13", "space_group": "C2/m", "property": "Bader charges", "method": {"name": "r²SCAN, with Bader's analysis of the density", "program": "our DFT code", "known_error": "In our tests on over 100 crystals, our DFT code's and VASP's mean charges of an element differed by 0.01 e in the median, and by about 0.3 e at most, in perchlorates, where our DFT code's match a calculation with all the electrons."}, "notes": ["A Bader charge is not an oxidation state: in a salt it's usually smaller, and in an alloy it also counts how the atoms share the space.", "Our own script averages the atoms' charges, and gives any maximum of the density on a bond between two like atoms of a non-metal or metalloid to those atoms.", "The remaining notes are on the crystal's structure and ground state.", "r²SCAN can choose the wrong magnetic order, or give one to a crystal that really has none."], "caution": "The crystal's structure or ground state is in some doubt; see the notes after the results.", "values": {"mean_charges_e": {"Na": 0.91, "Nb": 2.72, "F": -0.77}, "mean_basin_volumes_Å3": {"Na": 8.2, "Nb": 10.4, "F": 14.9}}, "structure": {"cell": {"a": 11.402, "b": 5.492, "c": 8.328, "beta": 96.83}, "sites": [["Na", "2a", 0, 0, 0], ["Na", "4i", 0.1631, 0, 0.4268], ["Na", "4i", 0.2789, 0, 0.8511], ["Nb", "4i", 0.4266, 0, 0.2582], ["F", "2d", 0, 0.5, 0.5], ["F", "8j", 0.0578, 0.257, 0.2474], ["F", "8j", 0.1339, 0.2735, 0.9267], ["F", "8j", 0.182, 0.2597, 0.6448]], "relaxed_in": "r²SCAN", "starting_structure": "a calculated one from the Open Quantum Materials Database"}, "ground_state": {"method": "r²SCAN", "program": "our DFT code", "energy_above_hull_meV_per_atom": 1, "magnetic_order": "antiferromagnetic"}, "notes_on_the_results": {"notes": ["The remaining notes are on the crystal's structure and ground state.", "Without a U, the gap in r²SCAN of a compound with moments on an open d shell can be several times too narrow."]}, "run_times": {"this_property": ["Our DFT code, r²SCAN single point with Bader charges (40 atoms, 96 k-points, spin-polarised): 2.3 min on 16 vCPUs (Intel Xeon)."]}}